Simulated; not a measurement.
{"formula": "ScZrMoO6", "space_group": "P4_2nm", "property": "orbital make-up of the electronic states", "method": {"name": "r²SCAN+U (U = 2.7 eV on Mo), with Löwdin's projections of the states", "program": "our DFT code", "known_error": "In our tests on eleven compounds of Cr to Ni, VASP's U, which acts on other orbitals than our DFT code's, gave the d states 1 to 9 points more of the valence edge, in one made the lowest empty state another band's, and moved the d states' centre up by up to 0.4 eV and the anion's p down by up to 0.6 in the five where those were compared, while another choice of orbitals often changes a share by 10 to 60% of itself."}, "notes": ["Our DFT code projects the states on free atoms' orbitals, made orthogonal by Löwdin's method, and our own script averages over energy, so counts and shares are approximate.", "A shell's centre is the mean energy of the middle 80% of its filled states, over all its element's atoms, and its marks are the means around their 10% and 90% points. Its count includes its share of the bonds, so a formally empty shell has one too.", "What a shell has below the lowest energy that is counted, as in the 2s bands of N, O and F, is left out, so its count can be short.", "Energies are from the valence-band top, and states are counted down to −12 eV. A shell may have gaps between its marks, so its centre is a mean and needn't be a level. Weight in a distant band can pull a mark far out, and the centre too.", "The U lowers the filled states of the shell that it acts on and raises the empty ones, so these figures depend on its size.", "The shares of the highest filled and the lowest empty state are means over any states that are degenerate with them. Those within 0.3 eV can differ, since a flatter band nearby can outweigh that state.", "The rest of the states lies in shells that aren't named, such as most elements' outer s, or in no orbital, as between the atoms. Most metals' empty p shells aren't projected on, so their neighbours' counts and shares take in part of that weight.", "The d shell of Sc is wide enough to take in part of the neighbours' states, so its weight in the filled states can be too high.", "The remaining notes are on the crystal's structure and ground state.", "The gap in r²SCAN+U may be too narrow, but a U on Mo or W can also open a gap in a crystal that is really a metal.", "r²SCAN+U can choose the wrong magnetic order, or give one to a crystal that really has none.", "A U can give moments to a compound with one d electron that really has none, as it does the metal SrVO₃, and VO₂, whose ions really pair."], "caution": "The crystal's structure or ground state is in some doubt; see the notes after the results.", "values": {"filled_shells": {"Sc 3d": {"electrons_per_atom": 1.1, "centre_eV": -3.74, "lower_mark_eV": -5.4, "upper_mark_eV": -2.0}, "Zr 4d": {"electrons_per_atom": 1.7, "centre_eV": -4.19, "lower_mark_eV": -5.7, "upper_mark_eV": -2.3}, "Mo 4d": {"electrons_per_atom": 3.4, "centre_eV": -4.4, "lower_mark_eV": -6.0, "upper_mark_eV": -0.4}, "O 2p": {"electrons_per_atom": 4.9, "centre_eV": -3.25, "lower_mark_eV": -5.4, "upper_mark_eV": -1.6}}, "shares_within_0.3_eV_of_the_valence_band_top_percent": {"Mo 4d": 51, "O 2p": 41, "Sc 3d": 2, "Zr 4d": 2, "the rest": 4}, "shares_within_0.3_eV_of_the_conduction_band_bottom_percent": {"Mo 4d": 62, "O 2p": 22, "Zr 4d": 7, "Sc 3d": 5, "the rest": 4}, "shares_of_the_highest_filled_state_percent": {"Mo 4d": 50, "O 2p": 44, "Zr 4d": 1, "Sc 3d": 1, "the rest": 4}, "shares_of_the_lowest_empty_state_percent": {"Mo 4d": 60, "O 2p": 20, "Zr 4d": 12, "Sc 3d": 6, "the rest": 2}}, "structure": {"cell": {"a": 4.751, "c": 9.599}, "sites": [["Sc", "2a", 0, 0, 0], ["Zr", "2a", 0, 0, 0.3408], ["Mo", "2a", 0, 0, 0.6703], ["O", "4c", 0.1926, 0.1926, 0.8297], ["O", "4c", 0.1921, 0.1921, 0.509], ["O", "4c", 0.2143, 0.2143, 0.1713]], "relaxed_in": "r²SCAN+U (U = 2.7 eV on Mo)", "starting_structure": "a calculated one from the Alexandria database"}, "ground_state": {"method": "r²SCAN+U", "program": "our DFT code", "energy_above_hull_meV_per_atom": 57, "magnetic_order": "antiferromagnetic"}, "notes_on_the_results": {"notes": ["The remaining notes are on the crystal's structure and ground state.", "The electrons with a U may settle in several states, and this is the lowest that a search found in this cell."]}, "run_times": {"this_property": ["Our DFT code, r²SCAN+U single point with density of states (36 atoms, 54 k-points, 432-point k-mesh for the density of states, spin-polarised): 7.6 min on 16 vCPUs (AMD EPYC)."]}}